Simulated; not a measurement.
{"formula": "BaLu2O4", "space_group": "Pnma", "property": "elastic stiffness", "method": {"name": "r²SCAN, from the stresses under strains of about 1% with the atoms relaxed, at 0 K", "program": "dft", "known_error": "In our tests of r²SCAN on semiconductors and insulators without moments, the bulk modulus was typically 6% from the measured one (167 crystals), and the shear modulus 4%, mostly too high (57)."}, "notes": ["The constants are the independent ones, in Voigt's notation, with x along a and y in the plane of a and b.", "The first three moduli are a polycrystal's, as Hill's means of Reuss's and Voigt's bounds, and they give the sound speeds and the Debye temperature. The hydrostatic bulk modulus is a single crystal's, in the limit of zero pressure. The minimum conductivity is Cahill's estimate of what vibrations alone would carry in the same solid fully disordered, at high temperature, and isn't the crystal's.", "An elastically stable crystal can still have unstable vibrations.", "The remaining notes are on the crystal's structure and ground state.", "The gap in r²SCAN is typically 20 to 30% too narrow, by our tests."], "caution": "The crystal's structure or ground state is in some doubt; see the notes after the results.", "structure": {"cell": {"a": 10.3, "b": 3.379, "c": 11.931}, "sites": [["Ba", "4c", 0.2464, 0.25, 0.1499], ["Lu", "4c", 0.0724, 0.25, 0.3897], ["Lu", "4c", 0.0781, 0.25, 0.8922], ["O", "4c", 0.07, 0.25, 0.5738], ["O", "4c", 0.2907, 0.25, 0.8461], ["O", "4c", 0.3865, 0.25, 0.5179], ["O", "4c", 0.4805, 0.25, 0.2825]], "relaxed_in": "r²SCAN", "starting_structure": "a calculated one from the Materials Project"}, "values": {"bulk_modulus_GPa": 135, "shear_modulus_GPa": 70.9, "young_modulus_GPa": 181, "poisson_ratio": 0.28, "elastically_stable": true, "elastic_constants_GPa": {"C11": 217, "C12": 72.2, "C13": 90.0, "C22": 280, "C23": 89.0, "C33": 222, "C44": 68.6, "C55": 69.2, "C66": 64.2}, "density_g_per_cm3": 8.82, "hydrostatic_bulk_modulus_GPa": 135, "bulk_modulus_bounds_GPa": [135, 136], "shear_modulus_bounds_GPa": [70.3, 71.6], "universal_anisotropy_index": 0.11, "bulk_over_shear_modulus": 1.91, "young_moduli_along_x_y_z_GPa": [176, 237, 171], "linear_compressibilities_along_x_y_z_per_TPa": [2.88, 2.02, 2.53], "longitudinal_sound_speed_km_per_s": 5.1, "transverse_sound_speed_km_per_s": 2.84, "mean_sound_speed_km_per_s": 3.16, "debye_temperature_K": 383, "minimum_lattice_thermal_conductivity_W_per_m_K": 0.99}, "ground_state": {"method": "r²SCAN", "program": "dft", "energy_above_hull_meV_per_atom": 0, "magnetic_order": "none"}, "notes_on_the_results": {"notes": ["The remaining notes are on the crystal's structure and ground state.", "Learned potentials relaxed some other structures of this formula and put them higher, and DFT didn't calculate them, so one may still be lower."]}, "run_times": {"this_property": ["r²SCAN relaxation in a fixed cell for the elastic constants, 7 runs (28 atoms, 60 k-points): from 55 s to 3.2 min (both of those: 6 steps) on 16 vCPUs, summing to 14 min."]}}